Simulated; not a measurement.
{"formula": "Be3(PO4)2·2H2O", "space_group": "C2/c", "property": "elastic stiffness", "method": {"name": "r²SCAN, from the stresses under strains of about 1% with the atoms relaxed, at 0 K", "program": "dft", "known_error": "In our tests of r²SCAN on semiconductors and insulators without moments, the bulk modulus was typically 6% from the measured one (167 crystals), and the shear modulus 4%, mostly too high (57)."}, "notes": ["The constants are the independent ones, in Voigt's notation, with x along a and y in the plane of a and b.", "The first three moduli are a polycrystal's, as Hill's means of Reuss's and Voigt's bounds, and they give the sound speeds and the Debye temperature. The hydrostatic bulk modulus is a single crystal's, in the limit of zero pressure. The minimum conductivity is Cahill's estimate of what vibrations alone would carry in the same solid fully disordered, at high temperature, and isn't the crystal's.", "An elastically stable crystal can still have unstable vibrations.", "The remaining notes are on the crystal's structure and ground state.", "The gap in r²SCAN is typically 20 to 30% too narrow, by our tests."], "values": {"bulk_modulus_GPa": 56.5, "shear_modulus_GPa": 40.8, "young_modulus_GPa": 98.7, "poisson_ratio": 0.21, "elastically_stable": true, "elastic_constants_GPa": {"C11": 119, "C12": 19.1, "C13": 48.0, "C22": 139, "C23": 15.5, "C33": 145, "C44": 36.9, "C55": 63.9, "C66": 21.6, "C15": 47.9, "C25": 7.4, "C35": 25.3, "C46": -1.5}, "density_g_per_cm3": 2.43, "hydrostatic_bulk_modulus_GPa": 49.8, "bulk_modulus_bounds_GPa": [49.8, 63.2], "shear_modulus_bounds_GPa": [35.8, 45.9], "universal_anisotropy_index": 1.7, "bulk_over_shear_modulus": 1.38, "young_moduli_along_x_y_z_GPa": [76.1, 135, 125], "linear_compressibilities_along_x_y_z_per_TPa": [9.38, 5.89, 4.82], "longitudinal_sound_speed_km_per_s": 6.76, "transverse_sound_speed_km_per_s": 4.1, "mean_sound_speed_km_per_s": 4.53, "debye_temperature_K": 646, "minimum_lattice_thermal_conductivity_W_per_m_K": 1.9}, "structure": {"cell": {"a": 15.95, "b": 4.57, "c": 9.531, "beta": 94.36}, "sites": [["Be", "4e", 0, 0.1941, 0.25], ["Be", "8f", 0.2479, 0.0498, 0.1575], ["H", "8f", 0.0651, 0.3904, 0.6878], ["H", "8f", 0.0916, 0.3403, 0.0945], ["P", "8f", 0.1551, 0.0464, 0.3965], ["O", "8f", 0.0462, 0.4254, 0.1458], ["O", "8f", 0.0663, 0.0158, 0.8336], ["O", "8f", 0.1668, 0.0782, 0.0456], ["O", "8f", 0.1757, 0.3706, 0.3941], ["O", "8f", 0.219, 0.1123, 0.8026]], "relaxed_in": "r²SCAN", "starting_structure": "a measured one from the Crystallography Open Database"}, "ground_state": {"method": "r²SCAN", "program": "dft", "energy_above_hull_meV_per_atom": 0, "magnetic_order": "none"}, "run_times": {"this_property": ["r²SCAN relaxation in a fixed cell for the elastic constants, 9 runs (38 atoms, 60 k-points): from 14 s (2 steps) to 36 s (6 steps) on 16 vCPUs (AMD EPYC), summing to 3.7 min."]}}